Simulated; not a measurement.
{"formula": "Zr2Co5AlB2", "space_group": "P4/mbm", "property": "magnetic ground state among collinear orders", "method": {"name": "r²SCAN", "program": "dft", "known_error": "On metals of V to Ni other than oxides and halides in our tests, it told rightly whether a magnet has a net moment or is an antiferromagnet in 82 of 96, made strong magnets' net moments 14% too large on average, and gave moments to 13 of 22 that have no magnetic order. Its competing phases and elements may have used any of our builds. Put on one zero, their energies agreed within 0.13 meV per atom in nine of ten, but about one magnetic run in fifty ended in another state."}, "notes": ["The moments are spins alone, and a site's is that within a sphere whose radius is about 0.4 of its atom's shortest bond.", "A label such as Co1 counts that element's sites, in the structure's order.", "The polarisation is averaged over about 0.1 eV.", "Moments that are too large can reverse the polarisation's sign, as they do in iron.", "r²SCAN puts the magnetic metals Cr, Fe and Co too low in energy beside many of their compounds, so one that has been made can seem unstable, most of all where that element is among its competing phases.", "In our tests r²SCAN made most magnetic metals' net moments too large, a few by over half. A weak moment can be several times too large, and even a large one may not be real."], "caution": "Some of these results are doubtful; see the notes after them.", "values": {"magnetic_order": "ferromagnetic", "kind_of_order_is_decided_in_this_method": true, "net_moment_μB_per_formula_unit": 1.62, "magnetisation_T": 0.16, "site_moments_μB": {"Zr": -0.09, "Co1": -0.08, "Co2": 0.63, "B": -0.04}, "spin_polarisation_at_fermi_level_percent": 65, "list_of_orders": [{"order": "parallel spins", "energy_meV_per_magnetic_atom": 0}, {"order": "spins opposed in none of the Co1–Co2 pairs at 2.49 Å, none of the Co2–Co2 pairs at 2.57 Å, none at 2.90 Å and all of the Co1–Co1 pairs at 3.00 Å (0.4 to 0.7 μB on Co)", "energy_meV_per_magnetic_atom": 6.0}, {"order": "spins opposed in half of the Co1–Co2 pairs at 2.49 Å, none of the Co2–Co2 pairs at 2.57 Å, half at 2.90 Å and none of the Co1–Co1 pairs at 3.00 Å", "energy_meV_per_magnetic_atom": 9.0}, {"order": "spins opposed in all of the Co1–Co2 pairs at 2.49 Å, none of the Co2–Co2 pairs at 2.57 Å, all at 2.90 Å and none of the Co1–Co1 pairs at 3.00 Å", "energy_meV_per_magnetic_atom": 24}]}, "structure": {"cell": {"a": 8.752, "c": 3}, "sites": [["Zr", "4g", 0.1773, 0.6773, 0], ["Co", "2c", 0, 0.5, 0.5], ["Co", "8j", 0.068, 0.2241, 0.5], ["Al", "2a", 0, 0, 0], ["B", "4g", 0.3819, 0.8819, 0]], "relaxed_in": "r²SCAN", "starting_structure": "a calculated one from the Alexandria database"}, "ground_state": {"method": "r²SCAN", "program": "dft", "energy_above_hull_meV_per_atom": 22}, "notes_on_the_results": {"notes": ["By their coarse meshes of k-points, the list's energies can be several meV off.", "This is the lowest state found from 15 collinear starts. The list's distances and energies, per magnetic atom, are from rougher runs with fewer k-points, on the structure relaxed from parallel spins. With the two compared states relaxed and with the full k-points, the best other state lies 5.0 meV per magnetic atom higher. The list leaves out further states, from +18.3 up. The atoms that count as magnetic here are 4/5 of the Co."]}}